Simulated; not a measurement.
{"formula": "CaZnSi3O8", "space_group": "P-1", "property": "vacancy", "of": {"defect": "Zn vacancy", "charge": 0}, "method": {"name": "r²SCAN supercell, relaxed in a fixed cell", "program": "dft", "known_error": "In 25 pure metals the vacancy's energy was 0.3 eV from the measured one on average and up to 1.1 eV off, and five vacancies other than O's in compounds with a gap were 0.2 to 1.1 eV too low; no alloy or metallic compound was checked, and of magnetic compounds only two oxides, whose O vacancies were 0.3 and 0.9 eV too high."}, "notes": ["It is in a supercell of 104 atoms that repeats every 11.2 Å.", "In the compound the chemical potential of Zn is at most its element's, and wherever it is lower, the vacancy costs less by as much.", "Only the neutral defect was calculated, though in a crystal with a gap a charged one may cost less.", "The remaining notes are on the crystal's structure and ground state.", "The gap in r²SCAN is typically 20 to 30% too narrow, by our tests."], "caution": "Some of these results are doubtful; see the notes after them.", "values": {"formation_energy_with_its_atom_put_in_its_element_eV": 7.36, "element_as": "hcp Zn (space group P6_3/mmc)", "change_of_net_moment_muB": 0.0}, "structure": {"cell": {"a": 7.214, "b": 8.117, "c": 7.963, "alpha": 53.88, "beta": 73.66, "gamma": 63.74}, "sites": [["Ca", "2i", 0.1484, 0.2241, 0.0454], ["Zn", "2i", 0.2057, 0.6754, 0.6367], ["Si", "2i", 0.2483, 0.3336, 0.3399], ["Si", "2i", 0.3084, 0.9181, 0.7771], ["Si", "2i", 0.3687, 0.7246, 0.2213], ["O", "2i", 0.0492, 0.4038, 0.2271], ["O", "2i", 0.175, 0.791, 0.8045], ["O", "2i", 0.2315, 0.1714, 0.589], ["O", "2i", 0.2656, 0.8446, 0.3468], ["O", "2i", 0.2738, 0.5418, 0.2985], ["O", "2i", 0.2826, 0.9293, 0.9825], ["O", "2i", 0.3845, 0.3696, 0.7913], ["O", "2i", 0.4448, 0.2026, 0.2489]], "relaxed_in": "r²SCAN", "starting_structure": "a measured one from the Crystallography Open Database"}, "ground_state": {"method": "r²SCAN", "program": "dft", "energy_above_hull_meV_per_atom": 4, "magnetic_order": "none"}, "notes_on_the_results": {"notes": ["With no atom moved, it would take 8.53 eV in a run without spin, and perhaps far less with spin.", "Relaxing moves the nearest atoms: 4 O by between 0.40 Å inwards and 0.26 Å outwards. That counts only the distance from the site, and the whole move is up to 1.05 Å. The distances that shorten by 0.4 Å or more, to under 3.6 Å, are 1 O–O from 3.29 to 1.48 Å, 1 Ca–O from 3.71 to 3.13 Å, 1 Ca–O from 3.76 to 3.33 Å, 1 O–Si from 3.67 to 2.57 Å, 1 O–Si from 3.96 to 2.73 Å, 1 Si–Si from 4.02 to 3.54 Å and 4 more, which may include new bonds. One further O atom moves by 0.7 Å.", "The crystal's gap in r²SCAN is 4.83 eV, and the vacancy leaves 2.0 electrons in it, about 0.4 eV above the valence band, and 2.0 empty states in it, about 4.1 eV above the valence band. Further filled levels lie up to about 0.2 eV above the valence band.", "A learned potential (PET-OMat) gave DFT its first guess, and found no other low minimum by pushing the atoms around this vacancy. Four further starting structures for DFT had a new bond between two of the vacancy's anions. One of those gave the lowest form. Also relaxed: the same site from its first guess, 0.07 eV higher (its largest move is O's 0.27 Å); the same site from a starting structure with bonded anions, 0.70 eV higher (its largest move is O's 1.13 Å, its shortest new contact is O–O at 1.49 Å and its highest filled level lies about 0.8 eV above the valence band).", "The remaining notes are on the crystal's structure and ground state.", "The crystal's relaxation began in space group P-1 with 52 atoms in the primitive cell, and ended within 0.03 Å of a smaller cell in that group."]}, "run_times": {"this_property": ["The learned potential PET-OMat, relaxations of a supercell with a vacancy (103 atoms, 1 defect position): 4.2 min on 16 vCPUs (AMD EPYC).", "r²SCAN relaxation in a fixed cell, 9 runs (4 k-points): from 30 s (103 atoms, 6 steps) to 1.7 min (103 atoms, spin-polarised, 11 steps) on 16 vCPUs (AMD EPYC), summing to 8.6 min.", "r²SCAN single point, 19 runs: from 10 s (26 atoms, 48 k-points) to 94 s (103 atoms, 12 k-points, spin-polarised) on 16 vCPUs (AMD EPYC), summing to 13 min.", "r²SCAN single point (26 atoms, 16 k-points): 11 s on 4 vCPUs (AMD EPYC).", "Together these used 6.9 vCPU-hours.", "Its runs, timed or not, include those on the perfect crystal, but not any shared ones behind its element's energy."]}}